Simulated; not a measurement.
{"molecule": "Ta(NMe2)", "what": "The cross section and rate for the ionisation of (dimethylamido)tantalum by electrons, with its polarisability, in the gas", "formula": "C2H6NTa", "ligands": {"NMe2": "dimethylamido"}, "about": "Each species is calculated as one molecule in vacuum, in its lowest form found. Molecules are chosen to fill series, and some have never been made.", "series": ["The ions of M(NMe2), in the gas", "The ions of TaX, in the gas", "The ions of TaClₙ(NMe2), in the gas", "The ions of Ta(NMe2)ₙ, in the gas"], "method": {"structure": "The lowest form found of the neutral, a triplet, from starts that the learned potential OrbMol-v2 proposed. It was relaxed in ωB97X-D3(BJ), in PySCF.", "cross_section": "The binary-encounter-Bethe (BEB) model of Kim and Rudd (Phys. Rev. A 50, 3954), a formula with no fitted constant, on the binding and kinetic energies of Hartree–Fock orbitals from PySCF 2.15.1. Those are in def2-TZVP. The level with the largest share (95%) of the orbital that ωB97X-D3(BJ)'s ion lacks is moved to ωB97M-V's vertical ionisation energy, as is any that lies above that, and the others keep Hartree–Fock's energies, which are often too deep. The rates depend strongly on those levels, so they're rougher than the peak. It's the total over all the ions that a collision gives, but leaves out excitation followed by autoionisation. Orbitals of like energies are listed together. Atoms beyond Ne have that basis uncontracted, and SBKJC core potentials, after Huo and Kim (Chem. Phys. Lett. 319, 576). Ionisation from those cores is left out.", "on_G₀W₀'s_levels": "The same sum, on ωB97X-D3(BJ)'s orbitals in that basis, with their binding energies from PySCF's G₀W₀ (density-fitted, by analytic continuation), and with no level moved. Each estimates a band of the photoelectron spectrum, without spin–orbit coupling, though beyond about 20 eV a real band often breaks up into satellites. Levels that DFT puts deeper than 40 eV only keep DFT's energies, and are marked so. A level's make-up is Löwdin's, in the free atoms' orbitals. Each spin has levels of its own, which only roughly stand for the ion's multiplets.", "dipole_and_polarisability": "ωB97M-V without its VV10 term, in PySCF, with all electrons in x2c-TZVPPall and diffuse functions. The polarisability is the electronic part alone, from the dipole in small static fields."}, "checks_against_measurements": ["On 1 measured peak cross section of a transition metal's compound, BEB on Hartree–Fock's levels is off by 0.30 Å² (2.0%), but that is too few to judge. BEB on G₀W₀'s levels is off by 9.7%.", "The rates, and the cross sections away from the peak, aren't checked.", "On 23 measured first photoelectron bands of transition metals' compounds (mostly closed shells), G₀W₀ is off by a mean of 0.25 eV (2.6%) and at most 0.7 eV, which passes the limit of 5% that was set beforehand. Their deeper levels aren't checked.", "On 16 measured polarisabilities (of hydrides, halides, three metallocenes and OsO4), ωB97M-V is off by a mean of 0.31 Å³ (3.6%), which passes the limit of 6% that was set beforehand, as do its trends. It had no case like this one, so this counts as unchecked."], "doubts": ["Some of these results are doubtful; see the notes after them."], "vertical_ionisation_energy_eV": {"ωB97M-V": 6.73, "PBE0-D3(BJ)": 6.43, "r²SCAN-D4": 6.45, "B2GP-PLYP-D3(BJ)": 6.56, "CCSD(T)": 6.69}, "Hartree–Fock_orbitals_[binding_eV,kinetic_eV,electrons]": [[6.1, 15.0, 1, "moved to the ionisation energy"], [7.3, 15.5, 1], [8.1, 39.4, 1], [8.5, 39.4, 1], [9.7, 38.4, 1], [10.0, 39.5, 1], [12.9, 41.7, 2], [14.1, 33.7, 2], [14.9, 27.6, 2], [16.5, 34.1, 2], [17.0, 26.2, 2], [17.3, 29.5, 2], [22.6, 40.6, 2], [26.0, 36.9, 2], [32.1, 47.5, 2], [46.0, 47.7, 1], [47.4, 46.4, 2], [49.4, 46.1, 2], [50.2, 45.4, 1], [86.2, 36.1, 1], [88.0, 35.5, 1], [306.1, 435.9, 4], [422.9, 601.9, 2]], "BEB_cross_section_Å²": {"8 eV": 0.486, "10 eV": 1.75, "12 eV": 3.1, "15 eV": 4.85, "20 eV": 7.71, "30 eV": 11.4, "50 eV": 13.8, "70 eV": 14.1, "100 eV": 13.4, "200 eV": 10.3, "500 eV": 5.96, "1000 eV": 3.59}, "its_peak": {"eV": 64, "Å²": 14.1}, "BEB_rate_coefficient_for_Maxwellian_electrons_m³_per_s": {"kT = 2 eV": {"value": 1.8e-15, "with_the_methods'_highest_and_lowest_ionisation_energies": [1.8e-15, 2.1e-15]}, "kT = 3 eV": {"value": 8.6e-15, "with_the_methods'_highest_and_lowest_ionisation_energies": [8.6e-15, 9.3e-15]}, "kT = 5 eV": {"value": 3.6e-14, "with_the_methods'_highest_and_lowest_ionisation_energies": [3.6e-14, 3.7e-14]}, "kT = 10 eV": {"value": 1.3e-13, "with_the_methods'_highest_and_lowest_ionisation_energies": [1.3e-13, 1.3e-13]}}, "on_G₀W₀'s_levels": {"G₀W₀_levels_[binding_eV,kinetic_eV,electrons,make-up]": [[6.3, 14.6, 1, "81% Ta 6s"], [6.5, 39.7, 1, "93% Ta 5d"], [6.8, 38.3, 1, "98% Ta 5d"], [7.3, 15.9, 1, "81% Ta 6s"], [9.2, 40.0, 2, "60% N 2p"], [12.0, 42.9, 2, "40% N 2p, 23% C 2p"], [13.4, 33.9, 2, "53% C 2p, 33% H 1s"], [14.2, 28.2, 2, "59% C 2p, 38% H 1s"], [15.4, 35.5, 2, "46% C 2p, 29% N 2p"], [15.8, 26.6, 2, "51% C 2p, 25% H 1s"], [16.1, 29.8, 2, "47% C 2p, 22% H 1s"], [20.2, 41.6, 2, "31% H 1s, 23% C 2s"], [23.1, 38.2, 2, "48% C 2s, 31% H 1s"], [27.5, 48.3, 2, "42% N 2s, 26% C 2s"], [43.4, 46.8, 3, "99% Ta 5p", "DFT's"], [44.7, 46.2, 3, "99% Ta 5p", "DFT's"], [78.5, 36.5, 2, "99% Ta 5s", "DFT's"], [280.2, 435.5, 4, "99% C 1s", "DFT's"], [392.1, 601.4, 2, "100% N 1s", "DFT's"]], "BEB_cross_section_Å²": {"8 eV": 1.1, "10 eV": 2.78, "12 eV": 4.33, "15 eV": 6.43, "20 eV": 9.72, "30 eV": 13.7, "50 eV": 16.2, "70 eV": 16.3, "100 eV": 15.3, "200 eV": 11.7, "500 eV": 6.67, "1000 eV": 4.0}, "its_peak": {"eV": 60, "Å²": 16.4}, "BEB_rate_coefficient_for_Maxwellian_electrons_m³_per_s": {"kT = 2 eV": 2.9e-15, "kT = 3 eV": 1.2e-14, "kT = 5 eV": 4.7e-14, "kT = 10 eV": 1.6e-13}, "agreement": "Its first level, at 6.34 eV, is 3% below ωB97M-V's vertical ionisation energy without its spin–orbit shift. Its peak is 16% above that on Hartree–Fock's levels, and its rate at kT = 3 eV is 45% above theirs."}, "in_ωB97M-V": {"dipole_moment_D": 1.4, "mean_polarisability_Å³": 17.4}, "atoms_in_ωB97X-D3(BJ)_Å": "Ta 0.000 0.000 0.000; C -0.064 1.708 2.450; N -0.801 1.146 1.330; C -2.202 1.531 1.312; H -0.489 1.379 3.406; H -0.082 2.804 2.423; H 0.979 1.383 2.412; H -2.311 2.620 1.237; H -2.715 1.195 2.222; H -2.704 1.079 0.452", "notes_on_the_results": {"doubts": ["In the reference determinant of B2GP-PLYP-D3(BJ), Ta(NMe2) is a mixture of spins (⟨S²⟩ is 2.19, against 2.00 for a pure triplet), which makes B2GP-PLYP-D3(BJ) less sure.", "The lowest state of Ta(NMe2)⁺ at the neutral's structure differs from the neutral's by more than one electron's orbital, so a spectrum's first strong band may be another's."]}, "run_times": ["ωB97X-D3(BJ) relaxations of a neutral species, with its vibrations, and its single points in four functionals and with spin–orbit coupling, and its ions at that structure, its Hartree–Fock orbitals and its dipole in small fields, in PySCF (10 atoms): 2,216 s on 4 vCPUs (AMD EPYC).", "ωB97X-D3(BJ) single points of a neutral and its cation, with the neutral's Hartree–Fock orbitals and G0W0 levels, in PySCF (10 atoms): 62 s on 4 vCPUs (Intel Xeon)."]}